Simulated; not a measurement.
{"formula": "Ag2PdAlF6", "space_group": "P-1", "property": "orbital make-up of the electronic states", "method": {"name": "r²SCAN, with Löwdin's projections of the states", "program": "our DFT code", "known_error": "In our tests on 61 crystals, our DFT code and VASP agreed within 0.05 eV on a centre and 1 point on a share nine times in ten, but another choice of orbitals often changes a share by 10 to 60% of itself, and typically moves a centre by 0.1 eV, or by 0.3 for an early metal's d and 0.7 for a metal's p."}, "notes": ["Our DFT code projects the states on free atoms' orbitals, made orthogonal by Löwdin's method, and our own script averages over energy, so counts and shares are approximate.", "A shell's centre is the mean energy of the middle 80% of its filled states, over all its element's atoms, and its marks are the means around their 10% and 90% points. Its count includes its share of the bonds, so a formally empty shell has one too.", "What a shell has below the lowest energy that is counted, as in the 2s bands of N, O and F, is left out, so its count can be short.", "Energies are from the valence-band top, and states are counted down to −12 eV. A shell may have gaps between its marks, so its centre is a mean and needn't be a level. Weight in a distant band can pull a mark far out, and the centre too.", "The shares of the highest filled and the lowest empty state are means over any states that are degenerate with them. Those within 0.3 eV can differ, since a flatter band nearby can outweigh that state.", "The remaining notes are on the crystal's structure and ground state.", "r²SCAN can choose the wrong magnetic order, or give one to a crystal that really has none."], "caution": "Some of these results are doubtful; see the notes after them.", "values": {"filled_shells": {"Ag 4d": {"electrons_per_atom": 9.9, "centre_eV": -1.95, "lower_mark_eV": -3.6, "upper_mark_eV": -1.1}, "Pd 4d": {"electrons_per_atom": 8.9, "centre_eV": -1.12, "lower_mark_eV": -4.1, "upper_mark_eV": -0.4}, "Al 3p": {"electrons_per_atom": 0.5, "centre_eV": -6.09, "lower_mark_eV": -6.7, "upper_mark_eV": -3.6}, "F 2p": {"electrons_per_atom": 5.7, "centre_eV": -4.95, "lower_mark_eV": -6.6, "upper_mark_eV": -2.9}}, "shares_within_0.3_eV_of_the_valence_band_top_percent": {"Pd 4d": 58, "Ag 4d": 25, "F 2p": 9, "the rest": 7}, "shares_within_0.3_eV_of_the_conduction_band_bottom_percent": {"Pd 4d": 37, "F 2p": 8, "Ag 4d": 2, "Al 3p": 1, "the rest": 53}, "shares_of_the_highest_filled_state_percent": {"Pd 4d": 59, "Ag 4d": 25, "F 2p": 9, "the rest": 7}, "shares_of_the_lowest_empty_state_percent": {"Pd 4d": 30, "F 2p": 4, "Ag 4d": 2, "the rest": 65}}, "structure": {"cell": {"a": 5.101, "b": 5.279, "c": 5.475, "alpha": 65.44, "beta": 73.57, "gamma": 88.71}, "sites": [["Ag", "2i", 0.1974, 0.8092, 0.4822], ["Pd", "1a", 0, 0, 0], ["Al", "1e", 0.5, 0.5, 0], ["F", "2i", 0.2471, 0.38, 0.8864], ["F", "2i", 0.2519, 0.4306, 0.3302], ["F", "2i", 0.4041, 0.8567, 0.8419]], "relaxed_in": "r²SCAN", "starting_structure": "a calculated one from the Alexandria database"}, "ground_state": {"method": "r²SCAN", "program": "our DFT code", "energy_above_hull_meV_per_atom": 60, "magnetic_order": "antiferromagnetic"}, "notes_on_the_results": {"notes": ["The rest of the states lies in shells that aren't named, such as most elements' outer s, or in no orbital, as between the atoms. At the conduction-band bottom it is so large that the named shells are a poor description. Most metals' empty p shells aren't projected on, so their neighbours' counts and shares take in part of that weight.", "The remaining notes are on the crystal's structure and ground state.", "Without a U, the gap in r²SCAN of a compound with moments on an open d shell can be several times too narrow."]}, "run_times": {"this_property": ["Our DFT code, r²SCAN single point with density of states (20 atoms, 75 k-points, 840-point k-mesh for the density of states, spin-polarised): 2.4 min on 16 vCPUs (AMD EPYC)."]}}